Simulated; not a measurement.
{"formula": "La2MgRuO6", "space_group": "R-3", "property": "surface energy and band edges", "of": {"face": "(0 0 0 1)", "termination": "half a plane of Mg, with LaO3 at 1.11 Å beneath it as cut"}, "method": {"name": "r²SCAN on a slab, with HSE06 for the band edges that are marked so", "program": "dft", "known_error": "Magnets with a gap are untested, and on ten faces of other crystals ionisation energies were on average 0.8 eV too low in r²SCAN and 0.4 eV off in HSE06, and up to 1.7 and 1.1 too low."}, "notes": ["The slab was started in the crystal's magnetic order, and no other was tried at the face.", "The band edges are the crystal's own, and leave out the face's states in the gap.", "The moments are sizes, for each element's outermost atoms, however deep those lie. Each is within a sphere whose radius is about 0.4 of its atom's shortest bond, so a change in that bond at the face changes the value by that alone.", "The cut leaves half of one plane on each side, and a face that ends in a whole plane can have very different values.", "The cut breaks 21.6 La–O (2.76 Å) and 10.8 Mg–O (2.04 Å) bonds per nm², for the two new faces together.", "The slab's atoms weren't shaken in DFT, so any distortion that orders the orbitals at the face may have been missed. In our tests with a U on six faces whose ions have a choice of orbitals, shaking lowered two surface energies, by 12 and 23%.", "The slab is bare and stoichiometric. A learned potential (PET-OMat) chose its cut and starting positions, from which r²SCAN relaxed it, with its middle held. A reconstruction may have been missed.", "The remaining notes are on the crystal's structure and ground state.", "r²SCAN can choose the wrong magnetic order, or give one to a crystal that really has none."], "caution": "The crystal's structure or ground state is in some doubt; see the notes after the results.", "structure": {"cell": {"a": 5.667, "c": 13.215}, "sites": [["La", "6c", 0, 0, 0.2521], ["Mg", "3a", 0, 0, 0], ["Ru", "3b", 0, 0, 0.5], ["O", "18f", 0.0034, 0.4265, 0.2484]], "relaxed_in": "r²SCAN", "starting_structure": "a calculated one, made by putting other elements into a structure from the Materials Project or the Crystallography Open Database and relaxing it with the learned potential PET-OMat", "slab": {"atoms": 100, "thickness_A": 22.0, "surface_cell": {"a": 5.67, "b": 9.81, "gamma": 90.0}}}, "values": {"surface_energy_J_per_m2": 1.45, "ionisation_energy_eV": 2.86, "electron_affinity_eV": 2.43, "ionisation_energy_hse06_eV": 3.81, "electron_affinity_hse06_eV": 1.91, "gap_at_face_eV": 0.32, "filled_surface_states_above_valence_top_eV": 0.1, "tensile_surface_stress_averaged_over_directions_N_per_m": 0.6, "outer_atoms_move_out_from_slab_middle_A": {"Mg": -0.29}, "moment_within_spheres_of_topmost_atoms_μB": {"Ru": 1.03}, "their_moment_within_spheres_in_the_crystal_μB": {"Ru": 1.15}}, "ground_state": {"method": "r²SCAN", "program": "dft", "energy_above_hull_meV_per_atom": 7, "magnetic_order": "ferromagnetic"}, "notes_on_the_results": {"notes": ["Another cut of this face gives 1.55 J/m², as the mean of its two sides.", "The remaining notes are on the crystal's structure and ground state.", "The crystal lies 7 meV per atom above another structure of this formula, one from our own calculations in space group P2_1/c.", "Without a U, the gap in r²SCAN of a compound with moments on an open d shell can be several times too narrow.", "The ground state leaves out spin–orbit coupling, which is strong on Ru, and can change or remove the moments, and with them the order and any gap."]}, "run_times": {"this_property": ["The learned potential PET-OMat, first guess at the structure, which DFT may not use (10 atoms): 8 s on 4 vCPUs (AMD EPYC).", "The learned potential PET-OMat, screening and relaxations of candidate slabs, 3 runs (at most 96 atoms): from 1.8 min (1 face) to 3.9 min (13 faces) on 16 vCPUs, summing to 7.5 min.", "r²SCAN relaxation in a fixed cell, 14 runs (spin-polarised, cell with vacuum): from 41 s (30 atoms, 16 k-points, 10 steps) to 8.0 min (50 atoms, 49 k-points, 9 steps) on 16 vCPUs, summing to 46 min.", "r²SCAN single point, 24 runs (spin-polarised): from 15 s (10 atoms, 260 k-points) to 13 min (100 atoms, 60 k-points, cell with vacuum) on 16 vCPUs (AMD EPYC), summing to 49 min.", "r²SCAN single point, 2 runs (10 atoms, spin-polarised): 28 s (200 k-points) and 39 s (288 k-points) on 4 vCPUs (AMD EPYC).", "r²SCAN single point with band energies, 4 runs (spin-polarised, cell with vacuum): from 2.7 min (50 atoms, 100 k-points, bands at 14 k-points) to 8.2 min (100 atoms, 15 k-points, bands at 22 k-points) on 16 vCPUs, summing to 22 min.", "r²SCAN single point with band energies, 2 runs (10 atoms, bands at 1 k-point, spin-polarised): 9 s (4×4×4 k-mesh) and 13 s (162 k-points) on 4 vCPUs (AMD EPYC).", "HSE06 single point with band energies (10 atoms, 4×4×4 k-mesh, bands at 2 k-points, spin-polarised): 29 s on 16 vCPUs (AMD EPYC).", "HSE06 single point, 5 runs (spin-polarised, cell with vacuum): from 3.1 min (30 atoms, 16 k-points) to 16 min (60 atoms, 12 k-points) on 16 vCPUs (AMD EPYC), summing to 35 min.", "Together these used 43 vCPU-hours.", "These runs were for 6 cuts of its faces together."]}}